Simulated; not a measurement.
{"formula": "SrRh2GeAs", "space_group": "I4mm", "property": "orbital make-up of the electronic states", "method": {"name": "r²SCAN, with Löwdin's projections of the states", "program": "our DFT code", "known_error": "In our tests on 61 crystals, our DFT code and VASP agreed within 0.05 eV on a centre and 1 point on a share nine times in ten, but another choice of orbitals often changes a share by 10 to 60% of itself, and typically moves a centre by 0.1 eV, or by 0.3 for an early metal's d and 0.7 for a metal's p."}, "notes": ["Our DFT code projects the states on free atoms' orbitals, made orthogonal by Löwdin's method, and our own script averages over energy, so counts and shares are approximate.", "A shell's centre is the mean energy of the middle 80% of its filled states, over all its element's atoms, and its marks are the means around their 10% and 90% points. Its count includes its share of the bonds, so a formally empty shell has one too.", "Energies are from the Fermi level, and states are counted down to −12 eV, or −17 for Ge 4s, Ge 4p, As 4s and As 4p. A shell may have gaps between its marks, so its centre is a mean and needn't be a level. Weight in a distant band can pull a mark far out, and the centre too.", "Densities of states are of both spins, and are converged to about 5%, except beside narrow peaks and in dips. Those at the Fermi level are averaged over about 0.1 eV, so beside a steep edge they take in its tail.", "The rest of the states lies in shells that aren't named, such as most elements' outer s, or in no orbital, as between the atoms. Most metals' empty p shells aren't projected on, so their neighbours' counts and shares take in part of that weight.", "The empty d shell of Sr is projected on for the shares, and not for the counts.", "The d shell of Sr is wide enough to take in part of the neighbours' states, so its weight at the Fermi level can be too high."], "values": {"filled_shells": {"Rh 4d": {"electrons_per_atom": 8.4, "centre_eV": -3.19, "lower_mark_eV": -5.3, "upper_mark_eV": -1.5}, "Ge 4s": {"electrons_per_atom": 1.5, "centre_eV": -9.31, "lower_mark_eV": -10.2, "upper_mark_eV": -3.4}, "Ge 4p": {"electrons_per_atom": 2.9, "centre_eV": -3.82, "lower_mark_eV": -5.8, "upper_mark_eV": -1.3}, "As 4s": {"electrons_per_atom": 1.6, "centre_eV": -12.16, "lower_mark_eV": -12.6, "upper_mark_eV": -6.7}, "As 4p": {"electrons_per_atom": 3.7, "centre_eV": -4.39, "lower_mark_eV": -5.9, "upper_mark_eV": -1.2}}, "states_at_the_fermi_level_per_eV_per_atom": 0.52, "mean_states_per_eV_per_atom_in_ranges_from_the_fermi_level": {"−1.5 to 0 eV": 0.36, "−0.3 to 0 eV": 0.39, "0 to 0.3 eV": 0.7, "0 to 1.5 eV": 0.58}, "shares_at_the_fermi_level_percent": {"Rh 4d": 52, "As 4p": 16, "Sr 4d": 14, "Ge 4p": 9, "Ge 4s": 1, "As 4s": 1, "the rest": 7}, "states_at_the_fermi_level_per_eV_per_atom_of_its_element": {"Sr 4d": 0.37, "Rh 4d": 0.67, "Ge 4s": 0.034, "Ge 4p": 0.22, "As 4s": 0.021, "As 4p": 0.41}}, "structure": {"cell": {"a": 4.159, "c": 11.083}, "sites": [["Sr", "2a", 0, 0, 0], ["Rh", "4b", 0, 0.5, 0.2478], ["Ge", "2a", 0, 0, 0.3634], ["As", "2a", 0, 0, 0.628]], "relaxed_in": "r²SCAN", "starting_structure": "a calculated one from the Open Quantum Materials Database"}, "ground_state": {"method": "r²SCAN", "program": "our DFT code", "energy_above_hull_meV_per_atom": 4, "magnetic_order": "none"}, "notes_on_the_results": {"notes": ["Within 1.5 eV of the Fermi level the density of states, per eV and atom and averaged over about 0.1 eV, is highest (0.92) at +0.40 eV. It stays above half of that from −0.08 to +0.93 eV. Within 1.5 eV of the Fermi level it is lowest (0.25) at −0.60 eV."]}, "run_times": {"this_property": ["Our DFT code, r²SCAN single point with density of states, 2 runs (5 atoms, 9×9×9 k-mesh, 17×17×17 k-mesh for the density of states): 60 to 73 s each on 4 vCPUs (AMD EPYC).", "Of these, the runs added for the analysis of the shells (methods run: r²SCAN) used 4.0 vCPU-minutes.", "Of these, the runs added for the analysis of the Fermi level (methods run: r²SCAN) used 4.9 vCPU-minutes.", "A calculation may also rest on runs that weren't added for it."]}}